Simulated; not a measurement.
{"formula": "MgTeF6", "space_group": "R-3", "property": "band gap", "method": {"name": "HSE06, without phonons or spin–orbit coupling, but for the values that name the coupling", "program": "dft", "known_error": "In our tests on ten ionic halides to which it gave 4 to 6 eV, HSE06 was 1.1 to 2.6 eV narrower than the measured band gap."}, "notes": ["HSE06's band edges were sought on its k-mesh, at points where the ground state's bands lie at or near their edges, and where its own levels pointed to a narrower gap. So a place that symmetry doesn't fix is usually taken from those bands, and is only rough.", "The change that spin–orbit coupling makes to the gap is from HSE06 made self-consistent with it.", "Coordinates of k are in the reciprocal axes of the conventional cell."], "structure": {"cell": {"a": 5.287, "c": 14.192}, "sites": [["Mg", "3a", 0, 0, 0], ["Te", "3b", 0, 0, 0.5], ["F", "18f", 0.0094, 0.3838, 0.7482]], "relaxed_in": "r²SCAN", "starting_structure": "a calculated one, made by putting other elements into a structure from the Materials Project or the Crystallography Open Database and relaxing it with the learned potential PET-OMat"}, "values": {"band_gap_eV": 5.72, "gap_type": "indirect, but nearly direct", "valence_top_at": "near k = (0.25, −0.21, 1.48)", "conduction_bottom_at": "zone-boundary point k = (0, 0, 1.5)", "least_direct_gap_eV": 5.74, "least_direct_gap_at": "zone-boundary point k = (0, 0, 1.5)", "band_gap_with_spin_orbit_eV": 5.51, "least_direct_gap_with_spin_orbit_eV": 5.53}, "ground_state": {"method": "r²SCAN", "program": "dft", "energy_above_hull_meV_per_atom": 101, "band_gap_eV": 4.82, "band_gap_with_spin_orbit_eV": 4.61, "magnetic_order": "none"}, "run_times": {"this_property": ["HSE06 single point with band energies, 2 runs (8 atoms): 9 s (4×4×4 k-mesh, bands at 1 k-point) and 10 s (50 k-points, bands at 3 k-points) on 16 vCPUs (Intel Xeon).", "HSE06+SOC single point with band energies (8 atoms, 50 k-points, bands at 3 k-points): 42 s on 16 vCPUs (Intel Xeon).", "Together these used 16 vCPU-minutes."]}}